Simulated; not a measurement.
{"formula": "AsTe", "space_group": "Fm-3m", "property": "core-level binding energy in X-ray photoemission", "of": {"line": "As 3d5/2"}, "method": {"name": "HSE06 without the valence electrons' spin–orbit coupling, with a core electron lifted to the Fermi level on one atom in a supercell of 32 atoms, and the valence electrons relaxed (ΔSCF)", "program": "dft", "known_error": "In our tests without moments, this calculation in HSE06 put 15 measured lines of elements past Ti too low by 0.4 to 2.8 eV, so only differences between one element's crystals should be set against measurements."}, "notes": ["The energies are the calculation's own, with no measured line to set their scale. In the supercell, the DFT code's search for a lower state of the electrons was off. Satellites, vibrations and surfaces are left out.", "The remaining notes are on the crystal's structure and ground state.", "A real form can lie above another if it is made at high pressure or temperature. DFT can also misrank two forms, as r²SCAN puts rutile above anatase, and hcp Co above bcc."], "caution": "The crystal's structure or ground state is in some doubt; see the notes after the results.", "values": {"binding_energy_from_the_fermi_level_eV": 40.6, "counted_from": "the Fermi level"}, "structure": {"cell": {"a": 5.875}, "sites": [["As", "4a", 0, 0, 0], ["Te", "4b", 0.5, 0.5, 0.5]], "relaxed_in": "r²SCAN+rVV10", "starting_structure": "a calculated one from the Materials Project"}, "ground_state": {"method": "r²SCAN+rVV10", "program": "dft", "energy_above_hull_meV_per_atom": 125, "magnetic_order": "none"}, "notes_on_the_results": {"notes": ["The same calculation in plain r²SCAN gives 41.43 eV. Part of that difference is the core's own, and alike in all of the element's crystals.", "The remaining notes are on the crystal's structure and ground state.", "Another structure of this formula, one built by analogy with a form of SbTe, in space group P-3m1, whose strongest bonds, judged by their lengths, form layers, lies 88 meV per atom below the crystal."]}, "run_times": {"this_property": ["HSE06 single point (2 atoms, 432 k-points): 9 s on 16 vCPUs (AMD EPYC).", "HSE06 ΔSCF core-level binding energy from a ground state and a spin-polarised core-hole run (32 atoms, 3×3×3 k-mesh): 12 min on 16 vCPUs (AMD EPYC).", "r²SCAN+rVV10 single point (2 atoms, 432 k-points): 4 s on 4 vCPUs (AMD EPYC).", "r²SCAN single point (2 atoms, 432 k-points): 1 s on 4 vCPUs (AMD EPYC).", "r²SCAN ΔSCF core-level binding energy from a ground state and a spin-polarised core-hole run (32 atoms, 3×3×3 k-mesh): 22 s on 16 vCPUs (AMD EPYC).", "Together these used 3.3 vCPU-hours."]}}